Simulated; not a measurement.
{"material": "Cu(111) on Mo-ended SrMoO₃(001) (cubic perovskite structure)", "family": "metal films on metallic oxides", "design": {"metal": "Cu(111)", "substrate": "SrMoO3(001):Mo"}, "interface": "Cu(111) on Mo-ended SrMoO₃(001) (cubic perovskite structure)", "metal_structure": "fcc", "model": "A clean film on a clean face, at 0 K. It is strained to a common cell with at least six of its atoms to a layer, and never to a smaller one or a multiple of that, even where the two lattices match, so it usually meets the face at many different sites. The work of adhesion is the work to part them, or twice the metal's surface energy if that is less. The contact angle follows from it by the Young–Dupré equation.", "method": "r²SCAN+rVV10 with PAW at 450 eV, in the DFT code. The learned potential PET-MAD searched for the face's reconstruction and the film's placing, and DFT relaxed the lowest that it found, with the ceramic's lower half held and the film's outer layers rigid. There is no dipole correction. Each material's crystal and surface energy, and an insulator's band edges, were calculated once beforehand, and aren't among this design's timed runs.", "check_against_measurements": {"summary": "No measurement of wetting was found for these crystals, so the values are unchecked. On insulating oxides and halides, the same method's changes were 0.73 J/m² off, against 0.84 for predicting none.", "properties": {}}, "warnings": ["This face's ending names its highest atoms, or an ionic crystal's highest cation, which needn't make up its whole outer plane."], "caution": "Some of these results are doubtful; see the notes after them.", "work_of_adhesion_J_per_m2": 1.68, "work_to_part_J_per_m2": 1.68, "work_to_part_before_sides_relax_J_per_m2": 2.03, "work_to_part_by_PET_MAD_J_per_m2": 1.2, "given_back_as_sides_relax_J_per_m2": {"film": 0.03, "ceramic": 0.31}, "contact_angle_degrees": 95, "metal_surface_energy_J_per_m2": 1.85, "ceramic_surface_energy_mean_of_both_faces_J_per_m2": 1.56, "first_layer_above_highest_ceramic_atom_angstrom": 2.43, "first_layer_to_nearest_ceramic_atom": {"Cu–Sr": {"least_angstrom": 4.37, "mean_angstrom": 4.6, "film_atoms": 15, "film_atoms_near_the_least": 10, "near_means_within_angstrom": 0.35}, "Cu–O": {"least_angstrom": 2.3, "mean_angstrom": 2.8, "film_atoms": 15, "film_atoms_near_the_least": 3, "near_means_within_angstrom": 0.35}, "Cu–Mo": {"least_angstrom": 2.58, "mean_angstrom": 2.94, "film_atoms": 15, "film_atoms_near_the_least": 7, "near_means_within_angstrom": 0.35}}, "in_the_top_angstrom_of_a_cell_of_the_bare_face": "2 O and 1 Mo", "area_angstrom2": 78.4, "film_principal_strains": [-0.0051, -0.0426], "angle_as_laid_between_film_shortest_in_plane_bond_and_face_shortest_repeat_degrees": 12.5, "k_mesh": [3, 3, 1], "crystals": ["SrMoO₃ is indexed in Pm-3m, with a = 3.961 Å, as DFT relaxed it. It started from the Materials Project's entry mp-18747, which PET-MAD relaxed first."], "structure_relaxed_by_PET_MAD": {"cell_angstrom": [[3.961, 7.922, 0.0], [-7.922, 3.961, 0.0], [0.0, 0.0, 29.682]], "elements": ["Sr", "Sr", "Sr", "Sr", "Sr", "O", "O", "O", "O", "O", "Mo", "Mo", "Mo", "Mo", "Mo", "O", "O", "O", "O", "O", "O", "O", "O", "O", "O", "Sr", "Sr", "Sr", "Sr", "Sr", "O", "O", "O", "O", "O", "Mo", "Mo", "Mo", "Mo", "Mo", "O", "O", "O", "O", "O", "O", "O", "O", "O", "O", "Sr", "Sr", "Sr", "Sr", "Sr", "O", "O", "O", "O", "O", "Mo", "Mo", "Mo", "Mo", "Mo", "O", "O", "O", "O", "O", "O", "O", "O", "O", "O", "Cu", "Cu", "Cu", "Cu", "Cu", "Cu", "Cu", "Cu", "Cu", "Cu", "Cu", "Cu", "Cu", "Cu", "Cu", "Cu", "Cu", "Cu", "Cu", "Cu", "Cu", "Cu", "Cu", "Cu", "Cu", "Cu", "Cu", "Cu", "Cu", "Cu", "Cu", "Cu", "Cu", "Cu", "Cu", "Cu", "Cu", "Cu", "Cu", "Cu", "Cu", "Cu", "Cu", "Cu", "Cu", "Cu", "Cu", "Cu", "Cu", "Cu", "Cu", "Cu", "Cu", "Cu", "Cu", "Cu", "Cu", "Cu", "Cu", "Cu"], "positions_angstrom": [[-1.969, 5.946, 5.728], [-1.969, 9.906, 5.728], [-5.93, 5.946, 5.728], [1.992, 5.946, 5.728], [-1.969, 1.985, 5.728], [-3.965, 3.96, 5.5], [-3.965, 7.921, 5.5], [3.957, 7.921, 5.5], [-0.004, 3.96, 5.5], [-0.004, 7.921, 5.5], [-3.962, 3.962, 7.504], [-3.962, 7.923, 7.504], [-0.0, 0.001, 7.504], [-0.0, 3.962, 7.504], [-0.0, 7.923, 7.504], [-1.981, 3.962, 7.519], [-1.981, 7.923, 7.519], [-5.942, 3.962, 7.519], [1.98, 3.962, 7.519], [1.98, 7.923, 7.519], [-3.961, 5.942, 7.52], [-3.961, 9.903, 7.52], [0.0, 1.981, 7.52], [0.0, 5.942, 7.52], [-3.96, 1.981, 7.52], [-1.98, 5.941, 9.514], [-1.98, 9.902, 9.514], [-5.941, 5.942, 9.514], [1.98, 5.941, 9.514], [-1.98, 1.98, 9.514], [-3.961, 3.961, 9.514], [-3.961, 7.922, 9.514], [0.0, 0.0, 9.514], [-0.0, 3.961, 9.514], [-0.0, 7.922, 9.514], [-3.964, 3.957, 11.483], [-3.964, 7.92, 11.478], [-0.001, -0.0, 11.485], [-0.0, 3.958, 11.478], [0.0, 7.924, 11.484], [-1.982, 3.96, 11.464], [-1.98, 7.922, 11.465], [-5.943, 3.961, 11.462], [1.98, 3.961, 11.448], [1.982, 7.922, 11.46], [-3.958, 5.938, 11.463], [-3.959, 9.902, 11.459], [0.002, 1.977, 11.456], [0.002, 5.941, 11.466], [-3.959, 1.979, 11.45], [-1.988, 5.939, 13.602], [-1.988, 9.909, 13.621], [-5.955, 5.932, 13.623], [1.98, 5.945, 13.611], [-1.988, 1.975, 13.625], [-3.979, 3.935, 13.453], [-3.977, 7.924, 13.434], [-7.922, 3.964, 13.458], [0.009, 3.946, 13.436], [0.02, 7.948, 13.45], [-3.952, 3.975, 15.489], [-3.965, 7.926, 15.447], [-7.937, 3.962, 15.499], [0.0, 3.963, 15.452], [-0.017, 7.91, 15.485], [-1.975, 3.96, 15.352], [-1.992, 7.928, 15.329], [-5.944, 3.942, 15.441], [-5.944, 7.924, 15.348], [1.971, 7.944, 15.433], [-3.961, 5.946, 15.349], [-3.975, 9.9, 15.356], [-0.001, 1.983, 15.37], [0.009, 5.94, 15.349], [-3.972, 1.982, 15.447], [-2.531, 9.065, 17.901], [-3.06, 6.721, 17.963], [0.381, 12.264, 18.055], [-0.114, 9.888, 17.677], [-4.325, 10.679, 17.951], [-4.894, 8.312, 17.99], [-5.413, 5.952, 18.017], [-1.978, 11.512, 17.696], [-6.184, 12.23, 17.758], [-6.772, 9.87, 17.938], [-7.28, 7.518, 18.026], [-3.836, 13.071, 17.953], [-0.664, 7.524, 18.027], [-9.121, 9.101, 17.977], [-5.675, 14.667, 17.959], [-1.506, 10.122, 19.889], [-2.053, 7.749, 20.062], [-2.582, 5.373, 20.062], [0.843, 10.891, 20.036], [-3.354, 11.695, 20.012], [-3.892, 9.331, 20.053], [-4.435, 6.947, 20.073], [-1.019, 12.483, 20.052], [-5.233, 13.27, 20.005], [-5.754, 10.906, 19.996], [-6.277, 8.543, 20.062], [-2.855, 14.076, 20.064], [-7.58, 12.508, 19.992], [-8.131, 10.117, 20.066], [-8.671, 7.733, 20.072], [-0.543, 11.124, 22.126], [-1.071, 8.747, 22.126], [-1.599, 6.371, 22.126], [-2.127, 3.994, 22.126], [-2.391, 12.708, 22.126], [-2.92, 10.332, 22.126], [-3.448, 7.955, 22.126], [-3.976, 5.578, 22.126], [-4.24, 14.292, 22.126], [-4.768, 11.916, 22.126], [-5.296, 9.539, 22.126], [-5.824, 7.163, 22.126], [-6.616, 13.5, 22.126], [-7.145, 11.124, 22.126], [-7.673, 8.747, 22.126], [-2.48, 9.011, 24.182], [-3.008, 6.635, 24.182], [0.425, 12.18, 24.182], [-0.103, 9.803, 24.182], [-4.328, 10.596, 24.182], [-4.856, 8.219, 24.182], [-5.384, 5.842, 24.182], [-1.951, 11.388, 24.182], [-6.176, 12.18, 24.182], [-6.704, 9.803, 24.182], [-7.233, 7.427, 24.182], [-3.8, 12.972, 24.182], [-0.631, 7.427, 24.182], [-9.081, 9.011, 24.182], [-5.648, 14.556, 24.182]]}, "structure_relaxed_by_DFT": {"cell_angstrom": [[3.961, 7.922, 0.0], [-7.922, 3.961, 0.0], [0.0, 0.0, 29.682]], "elements": ["Sr", "Sr", "Sr", "Sr", "Sr", "O", "O", "O", "O", "O", "Mo", "Mo", "Mo", "Mo", "Mo", "O", "O", "O", "O", "O", "O", "O", "O", "O", "O", "Sr", "Sr", "Sr", "Sr", "Sr", "O", "O", "O", "O", "O", "Mo", "Mo", "Mo", "Mo", "Mo", "O", "O", "O", "O", "O", "O", "O", "O", "O", "O", "Sr", "Sr", "Sr", "Sr", "Sr", "O", "O", "O", "O", "O", "Mo", "Mo", "Mo", "Mo", "Mo", "O", "O", "O", "O", "O", "O", "O", "O", "O", "O", "Cu", "Cu", "Cu", "Cu", "Cu", "Cu", "Cu", "Cu", "Cu", "Cu", "Cu", "Cu", "Cu", "Cu", "Cu", "Cu", "Cu", "Cu", "Cu", "Cu", "Cu", "Cu", "Cu", "Cu", "Cu", "Cu", "Cu", "Cu", "Cu", "Cu", "Cu", "Cu", "Cu", "Cu", "Cu", "Cu", "Cu", "Cu", "Cu", "Cu", "Cu", "Cu", "Cu", "Cu", "Cu", "Cu", "Cu", "Cu", "Cu", "Cu", "Cu", "Cu", "Cu", "Cu", "Cu", "Cu", "Cu", "Cu", "Cu", "Cu"], "positions_angstrom": [[-1.969, 5.946, 5.728], [-1.969, 9.906, 5.728], [-5.93, 5.946, 5.728], [1.992, 5.946, 5.728], [-1.969, 1.985, 5.728], [-3.965, 3.96, 5.5], [-3.965, 7.921, 5.5], [3.957, 7.921, 5.5], [-0.004, 3.96, 5.5], [-0.004, 7.921, 5.5], [-3.962, 3.962, 7.504], [-3.962, 7.923, 7.504], [-0.0, 0.001, 7.504], [-0.0, 3.962, 7.504], [-0.0, 7.923, 7.504], [-1.981, 3.962, 7.519], [-1.981, 7.923, 7.519], [-5.942, 3.962, 7.519], [1.98, 3.962, 7.519], [1.98, 7.923, 7.519], [-3.961, 5.942, 7.52], [-3.961, 9.903, 7.52], [0.0, 1.981, 7.52], [0.0, 5.942, 7.52], [-3.96, 1.981, 7.52], [-1.98, 5.941, 9.514], [-1.98, 9.902, 9.514], [-5.941, 5.942, 9.514], [1.98, 5.941, 9.514], [-1.98, 1.98, 9.514], [-3.961, 3.961, 9.514], [-3.961, 7.922, 9.514], [0.0, 0.0, 9.514], [0.0, 3.961, 9.514], [0.0, 7.922, 9.514], [-3.961, 3.959, 11.475], [-3.963, 7.92, 11.47], [-0.001, -0.001, 11.472], [-0.001, 3.959, 11.47], [-0.003, 7.922, 11.474], [-1.981, 3.959, 11.448], [-1.982, 7.921, 11.446], [-5.942, 3.961, 11.454], [1.979, 3.96, 11.438], [1.977, 7.92, 11.453], [-3.962, 5.939, 11.454], [-3.961, 9.903, 11.443], [-0.003, 1.977, 11.441], [-0.001, 5.941, 11.456], [-3.962, 1.98, 11.447], [-1.983, 5.938, 13.608], [-1.977, 9.898, 13.604], [-5.946, 5.929, 13.597], [1.978, 5.946, 13.593], [-1.99, 1.978, 13.604], [-3.957, 3.944, 13.423], [-3.971, 7.931, 13.4], [-7.929, 3.961, 13.417], [0.008, 3.941, 13.401], [-0.011, 7.935, 13.422], [-3.966, 3.961, 15.486], [-3.968, 7.925, 15.43], [-7.93, 3.956, 15.468], [0.002, 3.95, 15.436], [-0.004, 7.912, 15.48], [-1.978, 3.947, 15.34], [-1.992, 7.925, 15.32], [-5.947, 3.936, 15.395], [-5.944, 7.917, 15.315], [1.974, 7.939, 15.384], [-3.975, 5.944, 15.318], [-3.972, 9.895, 15.337], [-0.001, 1.98, 15.346], [0.014, 5.93, 15.324], [-3.974, 1.977, 15.437], [-2.523, 9.07, 17.892], [-3.056, 6.724, 17.928], [0.373, 12.267, 18.01], [-0.117, 9.893, 17.735], [-4.334, 10.684, 17.926], [-4.883, 8.308, 17.967], [-5.41, 5.954, 17.938], [-1.987, 11.499, 17.792], [-6.188, 12.252, 17.828], [-6.756, 9.885, 17.905], [-7.285, 7.535, 17.992], [-3.836, 13.072, 17.92], [-0.648, 7.533, 17.997], [-9.115, 9.111, 17.932], [-5.674, 14.68, 17.911], [-1.513, 10.115, 19.921], [-2.052, 7.744, 20.027], [-2.578, 5.374, 20.016], [0.85, 10.899, 19.998], [-3.354, 11.703, 19.99], [-3.889, 9.332, 20.02], [-4.434, 6.943, 20.033], [-1.015, 12.491, 20.015], [-5.227, 13.284, 19.978], [-5.748, 10.907, 19.986], [-6.273, 8.546, 20.027], [-2.845, 14.08, 20.012], [-7.576, 12.511, 19.985], [-8.126, 10.117, 20.032], [-8.667, 7.738, 20.037], [-0.541, 11.123, 22.09], [-1.069, 8.746, 22.09], [-1.597, 6.37, 22.09], [-2.126, 3.993, 22.09], [-2.39, 12.707, 22.09], [-2.918, 10.33, 22.09], [-3.446, 7.954, 22.09], [-3.974, 5.577, 22.09], [-4.238, 14.292, 22.09], [-4.766, 11.915, 22.09], [-5.294, 9.538, 22.09], [-5.822, 7.162, 22.09], [-6.615, 13.499, 22.09], [-7.143, 11.123, 22.09], [-7.671, 8.746, 22.09], [-2.478, 9.01, 24.146], [-3.006, 6.634, 24.146], [0.427, 12.179, 24.146], [-0.101, 9.802, 24.146], [-4.326, 10.595, 24.146], [-4.854, 8.218, 24.146], [-5.382, 5.842, 24.146], [-1.949, 11.387, 24.146], [-6.174, 12.179, 24.146], [-6.703, 9.802, 24.146], [-7.231, 7.426, 24.146], [-3.798, 12.971, 24.146], [-0.629, 7.426, 24.146], [-9.079, 9.01, 24.146], [-5.646, 14.556, 24.146]]}, "notes_on_the_results": {"known_limit": "There is no Hubbard U, and no spin unless the metal is a magnet, so the oxide's metal ions at the cut face may be poorly described. "}, "run_times": ["search of a film's placings with PET-MAD (135 atoms): 78 s on 16 vCPUs (Intel Xeon).", "r²SCAN+rVV10 relaxation of a slab, 5 runs (60 to 135 atoms): 63 to 387 s each on 16 vCPUs (AMD EPYC)."]}